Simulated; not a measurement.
{"formula": "MgSc2HfS6", "space_group": "R3", "property": "orbital make-up of the electronic states", "method": {"name": "r²SCAN, with Löwdin's projections of the states", "program": "our DFT code", "known_error": "In our tests on 61 crystals, our DFT code and VASP agreed within 0.05 eV on a centre and 1 point on a share nine times in ten, but another choice of orbitals often changes a share by 10 to 60% of itself, and typically moves a centre by 0.1 eV, or by 0.3 for an early metal's d and 0.7 for a metal's p."}, "notes": ["Our DFT code projects the states on free atoms' orbitals, made orthogonal by Löwdin's method, and our own script averages over energy, so counts and shares are approximate.", "A shell's centre is the mean energy of the middle 80% of its filled states, over all its element's atoms, and its marks are the means around their 10% and 90% points. Its count includes its share of the bonds, so a formally empty shell has one too.", "Energies are from the valence-band top, and states are counted down to −17 eV. A shell may have gaps between its marks, so its centre is a mean and needn't be a level. Weight in a distant band can pull a mark far out, and the centre too.", "The shares of the highest filled and the lowest empty state are means over any states that are degenerate with them. Those within 0.3 eV can differ, since a flatter band nearby can outweigh that state.", "The rest of the states lies in shells that aren't named, such as most elements' outer s, or in no orbital, as between the atoms. Most metals' empty p shells aren't projected on, so their neighbours' counts and shares take in part of that weight.", "The d shell of Sc is wide enough to take in part of the neighbours' states, so its weight in the filled states can be too high.", "These states are calculated without spin–orbit coupling, which would split Hf 5d.", "The remaining notes are on the crystal's structure and ground state.", "The gap in r²SCAN is typically 20 to 30% too narrow, by our tests."], "values": {"filled_shells": {"Sc 3d": {"electrons_per_atom": 1.6, "centre_eV": null, "lower_mark_eV": null, "upper_mark_eV": -0.9}, "Hf 5d": {"electrons_per_atom": 2.5, "centre_eV": null, "lower_mark_eV": null, "upper_mark_eV": -1.4}, "S 3p": {"electrons_per_atom": 4.9, "centre_eV": -2.16, "lower_mark_eV": -3.9, "upper_mark_eV": -0.6}}, "shares_within_0.3_eV_of_the_valence_band_top_percent": {"S 3p": 93, "Sc 3d": 4, "Hf 5d": 1, "the rest": 2}, "shares_within_0.3_eV_of_the_conduction_band_bottom_percent": {"Sc 3d": 53, "Hf 5d": 30, "S 3p": 9, "the rest": 8}, "shares_of_the_highest_filled_state_percent": {"S 3p": 95, "Sc 3d": 2, "Hf 5d": 1, "the rest": 2}, "shares_of_the_lowest_empty_state_percent": {"Sc 3d": 46, "Hf 5d": 32, "S 3p": 9, "the rest": 13}}, "structure": {"cell": {"a": 6.434, "c": 17.585}, "sites": [["Mg", "3a", 0, 0, 0], ["Sc", "3a", 0, 0, 0.195], ["Sc", "3a", 0, 0, 0.6977], ["Hf", "3a", 0, 0, 0.5061], ["S", "9b", 0.009, 0.3179, 0.1008], ["S", "9b", 0.0296, 0.6725, 0.2673]], "relaxed_in": "r²SCAN", "starting_structure": "a calculated one from the Alexandria database"}, "ground_state": {"method": "r²SCAN", "program": "our DFT code", "energy_above_hull_meV_per_atom": 51, "magnetic_order": "none"}, "repeats": [{"of": "the analysis of the shells", "report": ["Where the record gives no value, any figure that this repeat has for it isn't a value either.", "Our own script projected VASP's r²SCAN states of our DFT code's structure on free atoms' orbitals, made orthogonal by Löwdin's method, so counts and shares are approximate.", "Filled states per atom, of the shells that this analysis covers, with their centre, and in brackets their mean energies around the 10% and the 90% mark: Sc 3d, 1.6 electrons at −2.80 eV (−9.36 to −0.94); Hf 5d, 2.5 electrons at −3.73 eV (−11.68 to −1.39); S 3p, 4.9 electrons at −2.15 eV (−3.92 to −0.62).", "Energies are from the valence-band top, and states are counted down to −17 eV. A shell may have gaps between its marks, and a little weight in a distant band can pull either one far out. The d shell of Sc is wide enough to take in part of its neighbours' states, so its count can be too high."]}, {"of": "the analysis of the band edges", "report": ["Where the record gives no value, any figure that this repeat has for it isn't a value either.", "Our own script projected VASP's r²SCAN states of our DFT code's structure on free atoms' orbitals, made orthogonal by Löwdin's method, so counts and shares are approximate.", "States within 0.3 eV of the valence-band top: 93% S 3p, 4% Sc 3d and 1% Hf 5d. The highest filled state itself is 95% S 3p, 2% Sc 3d and 1% Hf 5d. The d shell of Sc is wide enough to take in part of its neighbours' states, so its share can be too high.", "States within 0.3 eV of the conduction-band bottom: 53% Sc 3d, 30% Hf 5d, 9% S 3p and 8% in other orbitals. The lowest empty state itself is 46% Sc 3d, 33% Hf 5d, 9% S 3p and 13% in other orbitals.", "The analysis covers only Sc 3d, Hf 5d and S 3p, so any other shell, such as the s of Mg, Sc and Hf, counts among the other orbitals, however large its part."]}], "notes_on_the_results": {"notes": ["Part of Sc 3d lies far down, among the s bands, which pull its lower mark down to −9.3 eV, and can pull its centre too, which comes out at −2.78 eV, so neither is given as a value.", "Part of Hf 5d lies far down, among the s bands, which pull its lower mark down to −11.6 eV, and can pull its centre too, which comes out at −3.71 eV, so neither is given as a value."]}, "run_times": {"this_property": ["Our DFT code, r²SCAN single point with density of states (10 atoms, 5×5×5 k-mesh, 11×11×11 k-mesh for the density of states): 37 s on 16 vCPUs (AMD EPYC)."]}}